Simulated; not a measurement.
{"formula": "Ag5Au4Al2", "space_group": "P2/m", "property": "optical response and colour of a metal", "method": {"name": "r²SCAN", "program": "dft", "known_error": "In our tests on 21 metals, its reflectance near 633 nm missed the measured one by 4 percentage points in the median, but by 19 to 28 in copper, TiN and AuAl₂, and in an earlier test by 38 in VN."}, "notes": ["The spectrum is that of independent particles, without local fields or spin–orbit coupling. The free electrons' damping isn't calculated, but taken as 0.1 eV. The transitions between bands are smeared by 0.1 eV, and their lifetimes, which would smooth peaks and dips, are left out.", "A reflectance is a flat surface's at normal incidence, and the colour is that of its mirror reflection in daylight. They and ε are means over polarisations. The film is free-standing and has that mean ε, and the sunlight is AM1.5G. The sphere is far smaller than the wavelength, and a value for a range is a mean over photon energy.", "r²SCAN puts the filled d bands of Ag and Au too high, so any transitions from them begin too low, in a true metal by some tenths of an eV.", "The lowest plasmon is taken as the first energy at which ε₁ rises through zero with an ε₂ under 2, or under 5 if that zero is sharp."], "structure": {"cell": {"a": 7.297, "b": 2.887, "c": 9.067, "beta": 94.06}, "sites": [["Ag", "1a", 0, 0, 0], ["Ag", "2m", 0.0328, 0, 0.3277], ["Ag", "2m", 0.3255, 0, 0.8542], ["Au", "2n", 0.2769, 0.5, 0.5659], ["Au", "2n", 0.3057, 0.5, 0.1309], ["Al", "2m", 0.4176, 0, 0.3534]], "relaxed_in": "r²SCAN", "starting_structure": "a calculated one from the Alexandria database"}, "values": {"unscreened_plasma_energy_of_free_electrons_eV": 5.81, "least_unscreened_plasma_energy_over_polarisations_eV": 5.33, "polarisation_of_plasmon_and_onset": "in the direction in which the crystal conducts best", "lowest_plasmon_eV": null, "interband_onset_eV": null, "reflectance_percent": {"450 nm": 64, "550 nm": 70, "633 nm": 72, "650 nm": 72}, "permittivity_at_633_nm": {"ε1": -15, "ε2": 17}, "interband_ε2": {"0.5 eV": 83, "0.75 eV": 60, "1 eV": 47, "1.25 eV": 33, "1.5 eV": 24, "2 eV": 16, "3 eV": 7.0, "5 eV": 3.7}, "plasmonic_quality_−ε1/ε2_at_633_nm": 0.88, "colour_CIELAB": {"L*": 87, "a*": -1, "b*": 4, "C*": 4}, "sunlight_absorbed_by_an_opaque_piece_percent": 27, "daylight_through_a_10_nm_film_percent": 26, "width_of_hyperbolic_range_eV": 0.0, "absorption_of_a_small_sphere_in_water_um2_per_um3": {"400 to 700 nm": 20, "700 to 1350 nm": 3.2}, "mean_interband_ε2_from_800_to_2500_nm": 47}, "ground_state": {"method": "r²SCAN", "program": "dft", "energy_above_hull_meV_per_atom": 42, "magnetic_order": "none"}, "notes_on_the_results": {"notes": ["The free electrons' plasma energy is 5.81 eV (6.1 along b, 5.9 at 14° from c and 5.3 at 10° from a). The plasmon is given for light polarised in the direction in which the crystal conducts best. That polarisation's ε₁ first rises through zero at 5.70 eV, but with an ε₂ of 3.6 that is too damped to count as a plasmon. With such a loss a zero counts only if its width is under a fifth of its energy, and this one's width is more than that energy. That polarisation has no plasmon up to 22 eV.", "For light polarised in the direction in which the crystal conducts best, the ε₂ of the transitions between bands is already over 1 at 0.3 eV, the lowest energy that is looked at, so no onset is given.", "At 633 nm, depending on the polarisation, the reflectance runs from 69 to 73%, a contrast of 4 points.", "Between 0.5 and 5 eV, a small sphere of it in water absorbs with its most prominent peak at 4.68 eV, where its cross-section for each volume is 105 μm² per μm³ and ε is −2.2 + 3.9i for the polarisation that absorbs most. The sphere's plasmon needs ε₁ near −3.5 and a small ε₂.", "From 5.71 eV to 5.89 eV, ε₁ is negative for one polarisation and positive for another. But to count as hyperbolic it has to be larger in size than ε₂ in both, and no such range is 0.05 eV wide. Within that stretch it comes nearest at 5.86 eV, where ε is −0.06 + 3.2i at 20° from a and 0.06 + 3.2i at 16° from c."]}, "run_times": {"this_property": ["r²SCAN single point with independent-particle optics (11 atoms, 320 k-points, 160-point k-mesh for the optics, 148 bands, k·p interpolation between the k-points): 44 s on 16 vCPUs (AMD EPYC)."]}}